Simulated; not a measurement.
{"formula": "SnH3SBr3", "space_group": "Pmc2_1", "property": "effective masses", "method": {"name": "r²SCAN+rVV10 without spin–orbit coupling or phonons, as the bare bands' conductivity masses, averaged over each edge's carriers at 300 K", "program": "The DFT code and BoltzTraP2 26.3.1", "known_error": "In our tests against HSE06 with spin–orbit coupling, r²SCAN's mean masses were 8% off for the electrons of 12 semiconductors and 13% off for the holes of nine, which were mostly too light."}, "notes": ["A carrier's mass is the harmonic mean over directions.", "The distance to the next band is the least at one k-point, among the states within 0.1 eV of the edge.", "Spin–orbit coupling on its heavy atoms can change the masses markedly.", "Coordinates of k are in the reciprocal axes of the conventional cell.", "The remaining notes are on the crystal's structure and ground state.", "With spin–orbit coupling a gap in r²SCAN+rVV10 is usually too narrow, so it needn't be nearer the real one than the gap without."], "caution": "The crystal's structure or ground state is in some doubt; see the notes after the results.", "values": {"electron_mass_mₑ": 0.21, "electron_masses_by_direction_mₑ": {"along a": 0.077, "along b": 1.4, "along c": 1.4}, "electron_density_of_states_mass_mₑ": 0.49, "effective_density_of_conduction_states_at_300_K_per_cm3": 8.7e+18, "conduction_bottom_at": "zone-boundary point k = (0.5, 0, 0)", "distance_to_the_next_conduction_band_eV": 0.21, "hole_mass_mₑ": 0.16, "hole_masses_by_direction_mₑ": {"along a": 0.1, "along c": 0.21, "along b": 0.26}, "hole_density_of_states_mass_mₑ": 0.17, "effective_density_of_valence_states_at_300_K_per_cm3": 1.7e+18, "valence_top_at": "zone-boundary point k = (0.5, 0, 0)", "distance_to_the_next_valence_band_eV": 1.5}, "structure": {"cell": {"a": 5.836, "b": 7.977, "c": 8.112}, "sites": [["Sn", "2a", 0, 0.222, 0], ["H", "2b", 0.5, 0.2393, 0.2668], ["H", "4c", 0.3274, 0.4188, 0.3811], ["S", "2b", 0.5, 0.3104, 0.424], ["Br", "2a", 0, 0.0874, 0.348], ["Br", "2a", 0, 0.4479, 0.7243], ["Br", "2b", 0.5, 0.2154, 0.9949]], "relaxed_in": "r²SCAN+rVV10", "starting_structure": "a calculated one from the Alexandria database"}, "ground_state": {"method": "r²SCAN+rVV10", "program": "dft", "energy_above_hull_meV_per_atom": 25, "magnetic_order": "none"}, "notes_on_the_results": {"notes": ["The remaining notes are on the crystal's structure and ground state.", "The crystal's relaxation began in space group Pc with 16 atoms in the primitive cell, and ended within 0.03 Å of the higher symmetry of space group Pmc2_1.", "The crystal's strongest bonds, judged by their lengths, formed chains before its relaxation, and now form a three-dimensional network.", "At its size, the gap in r²SCAN+rVV10 is typically 20 to 40% too narrow, by our tests, and can be under half the real one."]}, "run_times": {"this_property": ["r²SCAN+rVV10 single point with band energies, 6 runs (16 atoms, 24 k-points): from 14 s (bands at 48 k-points) to 43 s (bands at 320 k-points) on 16 vCPUs (Intel Xeon), summing to 2.4 min.", "BoltzTraP2, band interpolation and Boltzmann transport (16 atoms, 4 bands, 737 irreducible k-points): 20 s on 4 vCPUs (AMD EPYC).", "Together these used 40 vCPU-minutes."]}}